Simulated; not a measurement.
{"formula": "SrCa2(PO4)2", "space_group": "R-3m", "property": "lattice thermal conductivity", "of": {"temperature_K": 300}, "method": {"name": "harmonic phonons by finite displacements in r²SCAN", "program": "Our DFT code for the forces and phonopy 4.13 for the interpolation, with our own scripts for the force constants and sums", "known_error": "In our tests of r²SCAN, 11 of 136 crystals with a measured structure had an imaginary mode, and in 7 crystals whose lowest mode was at 20i to 73i cm⁻¹, VASP's lay within 9 cm⁻¹ of it."}, "notes": ["Wavevectors q are in the reciprocal axes of the conventional cell.", "The remaining notes are on the crystal's structure and ground state.", "The gap in r²SCAN is typically 20 to 30% too narrow, by our tests."], "caution": "Some of these results are doubtful; see the notes after them.", "values": {"conductivity_W_per_m_K": null}, "structure": {"cell": {"a": 5.281, "c": 19.035}, "sites": [["Sr", "3a", 0, 0, 0], ["Ca", "6c", 0, 0, 0.2051], ["P", "6c", 0, 0, 0.408], ["O", "6c", 0, 0, 0.3272], ["O", "18h", 0.1587, 0.8413, 0.5643]], "relaxed_in": "r²SCAN", "starting_structure": "a calculated one, made by putting other elements into a structure from the Materials Project or the Crystallography Open Database and relaxing it with the learned potential PET-OMat"}, "ground_state": {"method": "r²SCAN", "program": "our DFT code", "energy_above_hull_meV_per_atom": 21, "magnetic_order": "none"}, "notes_on_the_results": {"notes": ["No conductivity was calculated, since the Boltzmann equation needs every phonon to be real.", "There are imaginary modes at 2 of the 4 wavevectors that were calculated. The lowest calculated mode is 113i cm⁻¹ at q = (0, 0, 3/2). It has 100% of its kinetic energy on O, and moves the atoms mostly perpendicular to c. O moves furthest. So the crystal would distort at 0 K, unless zero-point motion prevents it. Heat can make such a structure stable, which harmonic phonons can't show."]}, "run_times": {"this_property": ["Our DFT code, r²SCAN single point, 13 runs (13 atoms, 128 k-points): 10 to 25 s each on 4 vCPUs (AMD EPYC), summing to 4.8 min.", "Our DFT code, r²SCAN single point, 32 runs (26 atoms, 64 k-points): 11 to 16 s each on 16 vCPUs (AMD EPYC), summing to 7.1 min.", "Our DFT code, r²SCAN DFPT permittivity and Born charges with their ground state (13 atoms, 108 k-points, further k-points of its own for the field's response): 11 s on 16 vCPUs (AMD EPYC).", "phonopy, phonon spectrum and thermal properties from given force constants (13 atoms): 5 s on 4 vCPUs (AMD EPYC).", "phonopy, phonon density of states from given force constants (13 atoms): 3 s on 4 vCPUs (AMD EPYC).", "Together these used 2.3 vCPU-hours."]}}